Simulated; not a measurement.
{"formula": "FeNi5As", "space_group": "P4/mmm", "property": "altermagnetism and spin splitting", "method": {"name": "r²SCAN", "program": "dft", "known_error": "Its classing of a given order agreed with a second analysis for all 137 antiferromagnets in our tests, so it is as sure as the calculated order and structure."}, "notes": ["The remaining notes are on the crystal's structure and ground state.", "r²SCAN puts the magnetic metals Cr, Fe and Co too low in energy beside many of their compounds, so one that has been made can seem unstable, most of all where that element is among its competing phases.", "r²SCAN can give a metal moments that are too large, or that the real one lacks, and can choose the wrong order."], "structure": {"cell": {"a": 3.594, "c": 6.433}, "sites": [["Fe", "1a", 0, 0, 0], ["Ni", "1c", 0.5, 0.5, 0], ["Ni", "4i", 0, 0.5, 0.2659], ["As", "1d", 0.5, 0.5, 0.5]], "relaxed_in": "r²SCAN", "starting_structure": "a calculated one from the Alexandria database"}, "values": {"is_altermagnet": false, "largest_spin_moment_within_a_sphere_μB": 3.32}, "ground_state": {"method": "r²SCAN", "program": "dft", "energy_above_hull_meV_per_atom": 43, "magnetic_order": "antiferromagnetic"}, "notes_on_the_results": {"notes": ["In the calculated order, spins are parallel out to 5.68 Å, and opposed in all of the Fe–Fe pairs at 6.43 Å and in all of the Ni1–Ni1 pairs at 6.43 Å. That leaves out the Ni atoms with smaller moments. An element's sites are numbered as they come in the structure. The real crystal's pattern can be another.", "It isn't an altermagnet, since a translation takes one spin's atoms to the other's, which makes the two spins' bands the same at every k-point. None of the orders that were searched is one."]}}